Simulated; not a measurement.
{"formula": "In2Sn3Br8", "space_group": "C2/m", "property": "relaxed structure and formation energy", "method": {"name": "r²SCAN+rVV10", "program": "our DFT code"}, "notes": ["A learned potential took the relaxation's first steps, and DFT finished it. No distortion of lower symmetry was looked for, except any that an order of spins or orbitals brings, so the crystal may be unstable against one.", "The values with spin–orbit coupling rest on a further run, with no atom moved. All the others leave it out. In our tests on six compounds, our DFT code and VASP differed by 0.01 eV per atom on average in the coupling's effect on the formation energy.", "The hull is built from a list of measured and predicted phases of these elements, in the same method. Most of those were relaxed by a learned potential and then loosely by DFT, which in a few left the potential's cell as it was.", "A label such as Sn1 counts that element's sites, in the structure's order.", "The formation energy is relative to fcc In, grey Sn and solid Br₂.", "The gap of a halide in r²SCAN+rVV10 is typically 25 to 35% too narrow, by our tests."], "caution": "Some of these results are doubtful; see the notes after them.", "structure": {"cell": {"a": 14.432, "b": 7.937, "c": 8.073, "beta": 89.76}, "sites": [["In", "4i", 0.2804, 0, 0.9772], ["Sn", "2a", 0, 0, 0], ["Sn", "4h", 0, 0.2368, 0.5], ["Br", "4i", 0.1395, 0, 0.2725], ["Br", "4i", 0.3849, 0, 0.6076], ["Br", "8j", 0.1091, 0.2517, 0.8068]], "relaxed_in": "r²SCAN+rVV10", "before_relaxation": {"source": "a calculated one from the Alexandria database", "space_group": "C2/m", "cell": {"a": 15.233, "b": 8.899, "c": 7.548, "beta": 90.15}, "sites": [["In", "4i", 0.2755, 0, 0.9956], ["Sn", "2a", 0, 0, 0], ["Sn", "4h", 0, 0.2562, 0.5], ["Br", "4i", 0.1137, 0, 0.327], ["Br", "4i", 0.3896, 0, 0.6387], ["Br", "8j", 0.1144, 0.2333, 0.8257]]}}, "values": {"formation_energy_eV_per_atom": -0.74, "energy_above_hull_meV_per_atom": 72, "cohesive_energy_eV_per_atom": 2.86, "band_gap_eV": 1.81, "gap_is_direct": true, "least_direct_gap_eV": 1.81, "density_g_per_cm3": 4.4, "volume_Å3_per_atom": 35.57, "magnetic_order": "none", "formation_energy_with_spin_orbit_eV_per_atom": -0.729, "band_gap_with_spin_orbit_eV": 1.76, "least_direct_gap_with_spin_orbit_eV": 1.76, "dimensions_of_bonding": 3, "is_polar": false, "nearest_neighbours_Å": {"Sn–Br": 2.8, "In–Br": 3.08}, "neighbours": {"In": "6 Br at 3.08 to 3.47 Å [InBr₆ octahedron, uneven bonds, angles 70 to 106°]", "Sn1": "6 Br (4 at 2.98 and 2 at 2.99 Å) [SnBr₆ octahedron, angles 84 to 96°]", "Sn2": "6 Br (2 at 2.80, 2 at 2.94 and 2 at 3.31 Å)", "Br1": "3 Sn (1 at 2.99 and 2 at 3.31 Å) and 1 In at 3.13 Å", "Br2": "2 Sn at 2.80 Å (96° apart) and 1 In at 3.34 Å", "Br3": "2 Sn at 2.94 and 2.98 Å and 2 In at 3.08 and 3.47 Å"}, "shortest_distances_of_other_pairs_Å": {"Sn–Sn": 3.76}, "lowest_mixture_of_other_formulas": [{"formula": "InBr3", "space_group": "C2/m", "share_of_atoms": 0.615, "formation_energy_eV_per_atom": -1.007, "structure_is_from": "the Materials Project"}, {"formula": "SnBr2", "space_group": "Pnma", "share_of_atoms": 0.231, "formation_energy_eV_per_atom": -0.832, "structure_is_from": "the Materials Project"}, {"formula": "Sn", "share_of_atoms": 0.154}], "energy_above_that_mixture_meV_per_atom": 72}, "notes_on_the_results": {"notes": ["The crystal's relaxation moved far from the starting structure.", "Through its 6 Br, In shares a face with 1 Sn, edges with 2 In, and corners with 10 Sn. Through its 6 Br, Sn1 shares faces with 2 In, edges with 4 Sn, and corners with 4 In. Through its 6 Br, Sn2 shares edges with 4 Sn, and corners with 8 In.", "Another structure of this formula, one from Alexandria in space group C2/m too, lies 1 meV per atom below the crystal, which counts as a tie, and has nearly the same volume.", "No moments survive from a start with parallel spins.", "The band gap is direct, at a point near k = (0, 0.13, 0). Here k is in the reciprocal axes of the conventional cell."], "on_the_method": {"known_error": "On compounds with a large volume per atom in our tests, it missed measured formation enthalpies by 0.06 eV per atom and volumes by 1.7% on average. Its competing phases and elements may have used any of our builds. Put on one zero, their energies agreed within 0.13 meV per atom in nine of ten, but about one magnetic run in fifty ended in another state."}}, "run_times": {"relaxation_and_ground_state": ["The learned potential PET-MAD, first guess at the structure, which DFT may not use (13 atoms): 11 s on 4 vCPUs (AMD EPYC).", "Our DFT code, r²SCAN+rVV10 single point, 2 runs (13 atoms): 16 s (18 k-points) and 38 s (24 k-points, spin-polarised) on 4 vCPUs (Intel Xeon).", "Our DFT code, r²SCAN+rVV10 relaxation, 3 runs (13 atoms): from 5 s (3×3×3 k-mesh, 2 steps) to 26 s (24 k-points, 13 steps) on 16 vCPUs, summing to 40 s.", "Our DFT code, r²SCAN+rVV10 single point with band energies, 4 runs (13 atoms, 3×3×3 k-mesh): from 7 s (bands at 16 k-points) to 15 s (bands at 64 k-points) on 16 vCPUs, summing to 41 s.", "Our DFT code, r²SCAN+rVV10 single point with band energies (13 atoms, 3×3×3 k-mesh, bands at 8 k-points): 23 s on 4 vCPUs (Intel Xeon).", "Our DFT code, r²SCAN+rVV10+SOC single point with band energies (13 atoms, 18 k-points, bands at 13 k-points): 19 s on 16 vCPUs (Intel Xeon).", "Together these used 33 vCPU-minutes."]}}